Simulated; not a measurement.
{"property": "formation energy and charge levels of a defect in a 2D semiconductor or insulator", "host": "monolayer antimonene (buckled honeycomb)", "formula": "Sb", "defect": "an adatom of Au", "symbol": "Au_ad", "series": ["Adatoms on monolayer antimonene, with what is put in changing", "Monolayers with Au as an adatom, with the host changing"], "method": "Plane-wave PAW DFT in our DFT code, on a free-standing monolayer that repeats only in its plane, with no symmetry and no vibrations. r²SCAN+rVV10 made 104 rough relaxations in a cell of 24 sites at one k-point, from different sites, remade bonds, random moves and net spins, and from the lowest neutral shapes among 120 relaxations in the learned potential PET-MAD and in another. r²SCAN+rVV10 relaxed the lowest few at each charge in the main cell of 72 sites at Γ, and HSE06, which has no dispersion here, relaxed the lowest few of those, and each charge's shape at the next. r²SCAN+rVV10 also tried HSE06's lowest. rev-vdW-DF2 relaxed only r²SCAN+rVV10's lowest, or failing that HSE06's. Each of these three functionals has its own lattice, which is held. Forces were brought under 0.025 eV/Å. The charges from −2 to +2 were tried. The screened hybrid is a single point on HSE06's structure. It is r²SCAN with a share of exact exchange that follows the sheet's calculated screening, from 7% at short range to 100% at long range. Spin–orbit coupling is only in the values that name it, which are single points with any moment along the normal. Each listed charge's lowest state in the main cell was tested by our DFT code's search for lower electronic states. A charged cell is corrected to a lone defect by our own form of the dielectric-slab correction (after Komsa and others, Phys. Rev. X 4, 031044), with r²SCAN+rVV10's static polarisabilities and the far atoms' potentials. The large cell has 162 sites.", "lab_check_and_known_error": "This kind missed its lab check for levels, sites and ionisation energies, and passed it for the type of doping. The levels were measured by tunnelling in Mo and W dichalcogenides on substrates, while these sheets are free, and are themselves uncertain by 0.1 to 0.35 eV. With spin–orbit shifts added, HSE06's one-electron levels missed 21 measured depths by 0.30 eV on average (14% of the gap, against a mark of 10%), mostly by being shallower, and ordered 87% of clearly different pairs rightly. Its charge transition levels missed 12 by 0.29 eV (15%), the screened hybrid's by 0.27 (14%), and both ordered only 55% rightly. HSE06 had the measured type of doping in 24 of 26 cases, and the site, shape or spin in 10 of 14, some of them measured on thicker crystals, and two hosts' ionisation energies missed by 3% on average. Before doubtful measurements were set aside those were 25 of 29, 10 of 15 and, for three hosts, 6%. No formation energy was checked against a measurement. In r²SCAN+rVV10, and mostly in Mo and W dichalcogenides, a cell about twice as large moved formation energies and levels by 0.02 eV on average (under 1% of the mean energy or gap), though a shallow carrier's can move by 0.2. In that functional VASP repeated 49 formation energies to 0.02 eV on average (0.7% of their mean size), and 99 levels to under 0.01 eV (0.3% of the gap). In 59 cases from across this kind, a search with three times the starts found an HSE06 state that was over 0.1 eV lower (4% of a typical gap) at 10 of 195 charges, by up to 0.85 eV, though at none in a Mo or W dichalcogenide.", "definitions": "A defect counts as named while its guests stay near their sites and no other atom leaves its own by most of a bond. Other defects of the same atoms, such as swaps, weren't searched in full. Charge transition levels are thermodynamic, between the lowest shapes and spins found at each charge, and include the weakly screened energy of charging a sheet in vacuum. Of the band gaps, only the screened hybrid's and G₀W₀'s have that energy too, so a level just beyond another method's edge (a negative depth) can be inside a free sheet's gap. The screened hybrid's depths can be a few tenths of an eV too large, as its gap is mostly wider than G₀W₀'s and lacks spin–orbit coupling. A substrate or a dielectric would narrow the gap, and make donors and acceptors shallower. A carrier spreads over the cell if its mean weight on the outer half of the atoms is over 60% of that on all. A charge that is only such a carrier isn't counted, and a method that doesn't hold a charge has no value for its levels. A defect that is positive at mid-gap acts as a donor, and one that is negative as an acceptor, while a neutral one may still be a deep trap. There two charges are given where a level lies within 0.1 eV, and a neutral defect's spread carrier counts as given up. The screening length is 2π times the in-plane polarisability. One-electron levels are Kohn–Sham eigenvalues above that method's valence band, aligned by the far atoms with no charge correction. They're among the ten bands on either side of the last filled one, less those that spread over the cell. Without spin or spin–orbit coupling each holds two electrons. HSE06's solid reservoirs have r²SCAN+rVV10's cells, which are scaled to its own minimum unless they hold layers, chains or molecules. In a limit that is rich in one of the host's elements, the monolayer sets the other's, and no further compound is considered. A method in which the monolayer is unstable against its elements has no such limits. Heights count from the bent sheet, and nearest atoms are in Å from the defect's middle, with z along the normal. Moments are Hirshfeld's. A small v is a vacancy.", "notes": ["Au_ad(+1) bends or strains the whole cell, so its energy depends on the cell's size.", "Au_ad(-1) bends or strains the whole cell, so its energy depends on the cell's size.", "At the charge +2, r²SCAN+rVV10 didn't hold a further hole at the defect.", "In r²SCAN+rVV10 the level to the charge -2 lies well inside the conduction band, and isn't listed."], "host_values": {"lattice_constants_Å": {"HSE06": [4.08], "r²SCAN+rVV10": [4.071], "rev-vdW-DF2": [4.098]}, "bonds_in_HSE06_Å": {"Sb–Sb": [2.85]}, "band_gap_eV": {"HSE06": 1.8, "screened hybrid": 2.53, "r²SCAN+rVV10": 1.5, "rev-vdW-DF2": 1.22, "r²SCAN+rVV10 with spin–orbit coupling": 1.23, "G₀W₀ from r²SCAN, on HSE06's structure": 2.48}, "valence_band_from_the_vacuum_eV": {"HSE06": -5.24, "screened hybrid": -5.63, "r²SCAN+rVV10": -5.07, "rev-vdW-DF2": -4.96, "r²SCAN+rVV10 with spin–orbit coupling": -4.8}, "static_screening_length_in_r²SCAN+rVV10_Å": 31.1}, "states": [{"charge": 1, "method": "HSE06", "net_spin_μB": 0, "structure": "One Au lies 1.30 Å beyond the sheet's outer plane of atoms, in a hollow, with 3 Sb at 2.76 Å. The sheet bends by 0.9 Å across the cell.", "Bader_charges_e": ["Au -0.23"], "charge_correction_eV": 0.62, "nearest_atoms": ["Au 0.00 0.00 1.36", "Sb -1.94 -1.12 -0.26", "Sb 0.00 2.24 -0.26", "Sb 1.94 -1.12 -0.26", "Sb -2.19 1.27 -1.79", "Sb 2.20 1.27 -1.79", "Sb 0.00 -2.53 -1.80"], "next_states_found": [{"higher_by_eV": {"HSE06": 0.03}, "net_spin_μB": 0, "structure": "One Au lies 1.26 Å beyond the sheet's outer plane of atoms, in line with a site of Sb on the sheet's far side along the normal, with 3 Sb at 2.74 Å. The sheet bends by 0.8 Å across the cell."}, {"higher_by_eV": {"HSE06": 0.44}, "net_spin_μB": 0, "structure": "One Au lies 0.03 Å beyond the sheet's outer plane of atoms, in a hollow, with 4 Sb at 2.59, 2.73 (×2) and 3.06 Å. Of the host's atoms, these have drawn together: Sb–Sb from 4.08 to 2.98 Å. Of the host's atoms, these have drawn apart: Sb–Sb from 2.85 to 5.04 Å. The sheet bends by 0.7 Å across the cell."}]}, {"charge": 0, "method": "HSE06", "net_spin_μB": 1, "structure": "One Sb lies 0.95 Å outwards and 0.65 Å sideways from a site of Sb, with 1 Au at 2.59 Å and 2 Sb at 2.87 Å. From it, that site's other neighbours are 1 Sb at 4.91 Å. One Au lies 0.26 Å beyond the sheet's outer plane of atoms, in a hollow, with 4 Sb at 2.59, 2.70, 2.72 and 3.08 Å. The sheet bends by 0.7 Å across the cell.", "largest_moments_μB": ["Sb 0.45", "Sb 0.19", "Au 0.07"], "Bader_charges_e": ["Sb +0.14", "Au -0.52"], "nearest_atoms": ["Sb 1.14 -0.45 -2.32", "Au -1.14 0.45 -1.47", "Sb 2.48 0.86 -0.15", "Sb 0.63 -2.42 -0.30", "Sb -2.18 1.22 0.90", "Sb -3.76 -0.23 -1.22", "Sb -1.61 3.43 -0.85", "Sb 4.84 -0.17 -1.36", "Sb 2.74 -3.91 -1.47", "Sb 2.55 3.47 -1.30", "Sb -3.42 -2.61 0.29", "Sb -1.56 -3.76 -1.56"], "next_states_found": [{"higher_by_eV": {"HSE06": 0.0}, "net_spin_μB": 1, "structure": "One Au lies 0.15 Å beyond the sheet's outer plane of atoms, with 4 Sb at 2.59, 2.72, 2.82 and 2.84 Å. Of the host's atoms, these have drawn apart: Sb–Sb from 2.85 to 4.92 Å. The sheet bends by 0.8 Å across the cell."}, {"higher_by_eV": {"HSE06": 0.01}, "net_spin_μB": 1, "structure": "One Au lies 1.51 Å beyond the sheet's outer plane of atoms, in a hollow, with 3 Sb at 2.81 Å. The sheet bends by 0.2 Å across the cell."}]}, {"charge": -1, "method": "HSE06", "net_spin_μB": 0, "structure": "One Au lies in the sheet's middle plane, bridging two atoms, with 6 Sb at 2.62 (×2) and 3.14 (×4) Å. Of the host's atoms, these have drawn apart: Sb–Sb from 2.85 to 5.23 Å. The sheet bends by 1.3 Å across the cell.", "Bader_charges_e": ["Au -0.54"], "charge_correction_eV": 0.62, "nearest_atoms": ["Au 0.00 0.00 0.02", "Sb -1.43 0.83 2.05", "Sb 1.42 -0.82 -2.01", "Sb -3.12 -0.37 0.08", "Sb 1.24 -2.89 -0.06", "Sb 3.12 0.38 -0.05", "Sb -1.23 2.89 0.09", "Sb -2.89 -3.05 1.07", "Sb -1.20 -4.02 -1.05", "Sb 2.89 3.05 -1.04", "Sb 1.20 4.03 1.08"], "next_states_found": [{"higher_by_eV": {"HSE06": 0.18}, "net_spin_μB": 0, "structure": "One Au lies 1.66 Å beyond the sheet's outer plane of atoms, in a hollow, with 3 Sb at 2.85 Å. The sheet bends by 0.5 Å across the cell."}]}], "lowest_neutral_shapes_of_the_search": [{"method": "r²SCAN+rVV10, roughly, in the small cell", "above_the_lowest_eV": 0.0, "net_spin_μB": 1, "structure": "One Au lies 0.08 Å beyond the sheet's outer plane of atoms, in a hollow, with 4 Sb at 2.58, 2.70 and 2.79 (×2) Å. Of the host's atoms, these have drawn apart: Sb–Sb from 2.86 to 4.94 Å. The sheet bends by 0.2 Å across the cell."}, {"method": "r²SCAN+rVV10, roughly, in the small cell", "above_the_lowest_eV": 0.12, "net_spin_μB": 1, "structure": "One Au lies 1.50 Å beyond the sheet's outer plane of atoms, in a hollow, with 3 Sb at 2.78 Å."}, {"method": "r²SCAN+rVV10, roughly, in the small cell", "above_the_lowest_eV": 0.34, "net_spin_μB": 1, "structure": "One Au lies 1.54 Å beyond the sheet's outer plane of atoms, in line with a site of Sb on the sheet's far side along the normal, with 3 Sb at 2.77 (×2) and 2.79 Å."}], "run_times": ["r²SCAN+rVV10 single point in our DFT code (24 atoms): 11 s on 4 vCPUs (AMD EPYC).", "r²SCAN+rVV10 rough relaxations of the search, up to eight in turn, in our DFT code, 21 runs (25 atoms): 40 to 1,929 s each on 4 vCPUs (AMD EPYC, Intel Xeon).", "relaxations with a learned potential, and not DFT (25 atoms): 20 s on one shared H100.", "relaxations with the learned potential PET-MAD, and not DFT (25 atoms): 59 s on 16 vCPUs (AMD EPYC).", "r²SCAN+rVV10 single point in our DFT code, 5 runs (72 to 73 atoms): 31 to 118 s each on 16 vCPUs (AMD EPYC, Intel Xeon).", "r²SCAN+rVV10 relaxation in our DFT code, 16 runs (73 atoms): 112 to 812 s each on 16 vCPUs (AMD EPYC, Intel Xeon).", "HSE06 single point in our DFT code (72 atoms): 15 s on one H200.", "HSE06 relaxation in our DFT code, 10 runs (73 atoms): 12 to 43 s each on one H200.", "HSE06 search for a lower electronic state in our DFT code, 2 runs (73 atoms): 29 to 37 s each on one H200.", "HSE06 search for a lower electronic state in our DFT code, 2 runs (73 atoms): 1,337 to 1,576 s each on 32 vCPUs (AMD EPYC, Intel Xeon).", "r²SCAN+rVV10 search for a lower electronic state in our DFT code, 5 runs (73 atoms): 159 to 549 s each on 16 vCPUs (AMD EPYC, Intel Xeon).", "screened hybrid single point in our DFT code (72 atoms): 30 s on one H200.", "screened hybrid single point with a search for a lower electronic state in our DFT code, 3 runs (73 atoms): 46 to 95 s each on one H200.", "rev-vdW-DF2 single point in our DFT code (72 atoms): 29 s on 16 vCPUs (AMD EPYC).", "rev-vdW-DF2 relaxation with a search for a lower electronic state in our DFT code, 3 runs (73 atoms): 54 to 363 s each on 16 vCPUs (AMD EPYC, Intel Xeon).", "r²SCAN+rVV10 spin–orbit single point in our DFT code (72 atoms): 15 s on one H200.", "r²SCAN+rVV10 spin–orbit single point with a search for a lower electronic state in our DFT code, 2 runs (73 atoms): 14 to 18 s each on one H200.", "r²SCAN+rVV10 single point in our DFT code (162 atoms): 12 s on one H200.", "r²SCAN+rVV10 relaxation in our DFT code, 3 runs (163 atoms): 22 to 48 s each on one H200.", "HSE06 search for a lower electronic state in our DFT code (73 atoms): 29 s on one H100.", "r²SCAN+rVV10 spin–orbit single point with a search for a lower electronic state in our DFT code (73 atoms): 27 s on one H100."]}